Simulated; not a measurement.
{"formula": "CuAgAuZn2", "space_group": "Cmcm", "property": "Bader charges", "method": {"name": "r²SCAN, with Bader's analysis of the density", "program": "our DFT code", "known_error": "In our tests on over 100 crystals, our DFT code's and VASP's mean charges of an element differed by 0.01 e in the median, and by about 0.3 e at most, in perchlorates, where our DFT code's match a calculation with all the electrons."}, "notes": ["A Bader charge is not an oxidation state: in a salt it's usually smaller, and in an alloy it also counts how the atoms share the space.", "Our own script averages the atoms' charges, and gives any maximum of the density on a bond between two like atoms of a non-metal or metalloid to those atoms.", "Electrons between the atoms, as in an electride, count as an atom's unless the density has a maximum there.", "The values leave out spin–orbit coupling."], "values": {"mean_charges_e": {"Cu": 0.14, "Ag": -0.17, "Au": -0.74, "Zn": 0.38}, "mean_basin_volumes_Å3": {"Cu": 12.3, "Ag": 16.9, "Au": 19.8, "Zn": 12.4}}, "structure": {"cell": {"a": 3.955, "b": 19.742, "c": 3.782}, "sites": [["Cu", "4c", 0, 0.1534, 0.25], ["Ag", "4c", 0, 0.9481, 0.25], ["Au", "4c", 0, 0.3431, 0.25], ["Zn", "4c", 0, 0.555, 0.25], ["Zn", "4c", 0, 0.7524, 0.25]], "relaxed_in": "r²SCAN", "starting_structure": "a calculated one from the Alexandria database"}, "ground_state": {"method": "r²SCAN", "program": "our DFT code", "energy_above_hull_meV_per_atom": 36, "magnetic_order": "none"}, "run_times": {"this_property": ["Our DFT code, r²SCAN single point with Bader charges (10 atoms, 640 k-points): 54 s on 4 vCPUs (AMD EPYC)."]}}